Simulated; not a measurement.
{"material": "amorphous Ti₆₇La₃₃ oxide", "family": "optical oxide films and glasses", "design": {"base": "Ti", "second": "La", "second_percent": 33, "third": null, "third_percent": 0, "fourth": null, "fourth_percent": 0}, "nominal_atomic_percent": {"La": 11.64, "O": 64.73, "Ti": 23.63}, "method": "One cell of this glass, which learned potentials quenched from the melt and DFT then relaxed. One cell's values scatter about the glass's. Springs kept the hot anions from pairing. So fast a quench leaves more disorder than a real glass has, and the composition may really crystallise or unmix. VASP then calculated the cells in r²SCAN+rVV10 at one k-point, without spin. A cell counts as relaxed if no force is over 0.15 eV/Å. A learned potential proposes how the ions follow a strain or a field, and directions in which it slides are pinned. That can leave one cell's modulus a fifth too high. The moduli are Voigt's averages, an upper bound. Neighbours are counted within 1.32 times the cation's usual distance to its three nearest anions, and their means are over the cations. The mean bond length averages each kind of bond's median. The formation energy is from the elements' crystals and molecules, whose runs had their own cutoff and k-meshes, with no correction. The electrons' responses are plain r²SCAN's. The spectrum is of independent electrons on a finer mesh, with the empty bands raised by HSE06's shift. Tauc's line is fitted where α is 30,000 to 200,000 per cm, and no gap is given where it ends well below the cells' lowest transitions. The index is at 633 nm, from ε∞ in a finite field, with that spectrum's dispersion.", "check_against_measurements": {"summary": "Against measurements on dense films and bulk glasses of oxides and oxynitrides, this method's mean error, and its root-mean-square error in a change, were: density 1% low and 5% (45 cases); Young's modulus 18% low and 21% (29 cases); index 1% high and 3% (34 cases); dielectric constant κ 3% low and 37% (76 cases); Tauc gap 13% low and 23% (31 cases, and 1 with no value). Over amorphous materials of all sorts, they were 1% high and 2% for 50 bond lengths, and 1% high and 13% for 53 coordination numbers. No formation energy or thermal conductivity was compared.", "properties": {"density": {"bar": "met", "least_change_taken_as_resolved": "12%"}, "Young's modulus": {"bar": "missed, with an error in a change of 21% (23% among films), against a bar of 11% and 64% for predicting no change", "least_change_taken_as_resolved": "26%"}, "refractive index": {"bar": "missed, with an error in a change of 4.1% among films, against a bar of 3.5% and 19% for predicting no change", "least_change_taken_as_resolved": "7%"}, "dielectric constant κ": {"bar": "missed, with an error in a change of 37% (45% among films), against a bar of 15% and 90% for predicting no change", "least_change_taken_as_resolved": "57%"}, "Tauc gap": {"bar": "missed, with an error in a change of 23%, against a bar of 9% and 39% for predicting no change", "least_change_taken_as_resolved": "26%"}, "mean bond length": {"bar": "missed, with an error in a change of 2.7% among films, against a bar of 2% and 22% for predicting no change", "least_change_taken_as_resolved": "4%"}, "mean coordination number": {"bar": "missed, with an error in a change of 13% (15% among films), against a bar of 10% and 69% for predicting no change", "least_change_taken_as_resolved": "17%"}}}, "known_limit": "In the comparison with measurements, five of nine films with much La or Zr had a calculated κ of 1.6 to 1.8 times the measured one, though two of LaLuO₃ had a third too little. So a rise in κ that comes from adding either may not be real.", "atoms_in_the_cell": {"La": 12, "O": 66, "Ti": 24}, "density_g_per_cm3": 4.986, "youngs_modulus_gpa": 117.351, "mean_coordination": 6.417, "mean_bond_length_angstrom": 2.192, "formation_energy_ev_per_atom": -3.525, "bulk_modulus_gpa": 95.579, "shear_modulus_gpa": 45.297, "failures": [], "structure_from_the_learned_potential": {"cubic_cell_side_angstrom": 10.912, "positions_angstrom": {"La": [[3.163, 2.285, 8.793], [7.444, 3.067, 1.683], [10.466, 7.617, 0.556], [7.768, 3.162, 6.826], [4.053, 8.198, 4.966], [7.906, 8.075, 3.991], [2.161, 10.724, 0.912], [9.898, 0.301, 2.712], [0.582, 3.553, 1.321], [9.9, 1.213, 9.654], [2.014, 5.1, 5.154], [3.156, 6.39, 9.159]], "O": [[5.247, 10.238, 4.358], [9.439, 1.375, 5.705], [4.006, 4.26, 9.93], [6.717, 5.022, 0.209], [4.281, 5.533, 4.811], [8.969, 8.992, 1.931], [6.729, 7.62, 0.531], [3.422, 2.801, 4.264], [7.79, 10.222, 7.291], [0.406, 4.184, 3.752], [0.791, 9.336, 10.346], [4.435, 6.489, 0.792], [5.226, 3.318, 7.62], [2.765, 4.843, 2.387], [10.547, 7.907, 8.268], [10.172, 5.519, 1.824], [2.235, 10.882, 8.839], [2.239, 9.941, 4.895], [7.356, 7.713, 8.41], [2.348, 4.555, 7.705], [7.715, 5.343, 3.072], [10.326, 10.41, 7.772], [9.482, 2.617, 2.835], [9.644, 3.294, 8.237], [8.987, 9.327, 10.075], [5.954, 2.547, 10.563], [4.173, 8.686, 9.867], [9.021, 8.317, 6.341], [9.285, 3.311, 0.027], [1.176, 7.582, 5.743], [7.649, 1.419, 8.832], [0.847, 1.38, 4.038], [10.747, 5.46, 6.87], [0.744, 3.114, 6.191], [2.377, 8.508, 8.026], [5.389, 4.438, 2.432], [4.526, 10.791, 0.767], [4.33, 6.95, 6.986], [4.661, 9.77, 6.889], [9.888, 6.72, 4.416], [0.974, 2.518, 9.146], [10.392, 9.738, 4.696], [6.356, 9.659, 2.006], [2.134, 7.283, 3.51], [3.254, 0.432, 3.017], [6.084, 3.387, 4.864], [5.79, 6.999, 3.275], [2.828, 2.448, 1.237], [6.839, 5.665, 5.971], [0.181, 5.014, 9.576], [5.53, 1.834, 2.527], [3.645, 8.628, 1.801], [8.925, 6.36, 10.207], [7.848, 10.337, 4.738], [6.459, 9.919, 10.27], [4.792, 0.549, 8.9], [6.344, 8.258, 5.835], [0.196, 1.131, 0.871], [1.765, 6.731, 0.49], [3.289, 1.466, 6.312], [0.771, 9.424, 2.41], [6.083, 1.234, 6.197], [8.094, 0.64, 0.761], [7.548, 4.682, 8.758], [5.549, 6.093, 8.99], [9.137, 3.993, 5.093]], "Ti": [[2.49, 0.964, 4.597], [10.496, 7.133, 6.407], [0.902, 9.407, 8.581], [1.026, 8.841, 4.135], [5.082, 0.123, 2.602], [6.096, 6.879, 7.127], [7.788, 9.76, 0.66], [0.597, 3.995, 7.988], [2.845, 6.705, 1.862], [8.821, 8.889, 8.244], [5.947, 6.083, 1.658], [9.264, 10.506, 6.006], [6.326, 0.838, 9.84], [6.275, 10.305, 5.95], [5.018, 8.916, 0.613], [7.159, 6.58, 9.941], [5.942, 5.139, 4.366], [3.772, 9.848, 8.453], [10.503, 2.785, 4.84], [4.816, 2.49, 5.96], [3.831, 3.244, 2.473], [5.728, 4.119, 9.535], [9.291, 4.537, 9.63], [9.571, 5.163, 3.522]]}}, "structure_relaxed_by_dft": {"cubic_cell_side_angstrom": 10.885, "positions_angstrom": {"La": [[3.203, 2.271, 8.884], [7.422, 3.041, 1.683], [10.448, 7.606, 0.55], [7.741, 3.174, 6.798], [4.027, 8.178, 4.951], [7.875, 8.069, 3.982], [2.158, 10.689, 0.905], [9.865, 0.281, 2.701], [0.582, 3.539, 1.296], [9.865, 1.183, 9.653], [2.013, 5.069, 5.136], [3.138, 6.377, 9.125]], "O": [[5.228, 10.211, 4.346], [9.392, 1.4, 5.683], [3.994, 4.288, 9.935], [6.69, 4.998, 0.214], [4.268, 5.508, 4.807], [8.938, 8.949, 1.925], [6.771, 7.58, 0.535], [3.386, 2.808, 4.238], [7.765, 10.193, 7.266], [0.393, 4.185, 3.707], [0.773, 9.335, 10.317], [4.479, 6.573, 0.815], [5.195, 3.319, 7.611], [2.776, 4.823, 2.35], [10.531, 7.91, 8.242], [10.128, 5.523, 1.795], [2.243, 10.862, 8.853], [2.217, 9.918, 4.854], [7.338, 7.7, 8.398], [2.359, 4.52, 7.673], [7.679, 5.388, 3.058], [10.299, 10.404, 7.736], [9.431, 2.589, 2.835], [9.632, 3.269, 8.204], [8.956, 9.327, 10.047], [5.893, 2.53, 10.526], [4.157, 8.651, 9.858], [8.989, 8.281, 6.326], [9.259, 3.292, 0.023], [1.206, 7.552, 5.741], [7.62, 1.402, 8.824], [0.82, 1.383, 4.002], [10.717, 5.452, 6.896], [0.738, 3.114, 6.138], [2.372, 8.504, 8.003], [5.376, 4.433, 2.42], [4.513, 10.752, 0.77], [4.301, 6.955, 6.981], [4.635, 9.757, 6.865], [9.904, 6.746, 4.376], [0.988, 2.466, 9.09], [10.365, 9.714, 4.694], [6.326, 9.592, 2.009], [2.125, 7.242, 3.497], [3.247, 0.467, 3.015], [6.068, 3.368, 4.844], [5.751, 6.992, 3.295], [2.832, 2.441, 1.168], [6.804, 5.645, 5.981], [0.234, 4.947, 9.585], [5.511, 1.825, 2.507], [3.614, 8.642, 1.846], [8.939, 6.333, 10.143], [7.827, 10.328, 4.723], [6.409, 9.854, 10.266], [4.798, 0.525, 8.884], [6.327, 8.249, 5.834], [0.194, 1.129, 0.863], [1.788, 6.743, 0.472], [3.282, 1.462, 6.303], [0.756, 9.374, 2.39], [6.08, 1.242, 6.208], [8.037, 0.635, 0.755], [7.538, 4.662, 8.751], [5.544, 6.078, 8.964], [9.098, 4.015, 5.048]], "Ti": [[2.464, 0.974, 4.588], [10.49, 7.119, 6.404], [0.909, 9.419, 8.554], [1.006, 8.794, 4.109], [5.058, 0.107, 2.579], [6.071, 6.88, 7.12], [7.758, 9.713, 0.651], [0.629, 3.931, 7.955], [2.862, 6.701, 1.855], [8.795, 8.872, 8.203], [5.993, 6.073, 1.69], [9.236, 10.5, 5.985], [6.316, 0.818, 9.852], [6.238, 10.291, 5.94], [5.009, 8.815, 0.634], [7.167, 6.537, 9.902], [5.931, 5.119, 4.371], [3.764, 9.816, 8.444], [10.451, 2.784, 4.797], [4.79, 2.488, 5.968], [3.827, 3.222, 2.443], [5.716, 4.121, 9.527], [9.305, 4.509, 9.594], [9.56, 5.193, 3.502]]}}, "run_times": ["melt and quench on the learned potential PET-MAD-S 1.6 (with VASP's single points, to correct its pressure), 6 runs (102 atoms): 7,509 to 12,259 s each on 4 vCPUs (AMD EPYC).", "r²SCAN+rVV10 relaxation in VASP, 6 runs (102 atoms): 505 to 2,739 s each on 16 vCPUs (AMD EPYC).", "r²SCAN response to a field in VASP, 4 runs (102 atoms): 2,411 to 4,303 s each on 16 vCPUs (AMD EPYC).", "r²SCAN+rVV10 force constants in VASP, 4 runs (102 atoms): 1,330 to 2,180 s each on 16 vCPUs (AMD EPYC).", "r²SCAN+rVV10 elastic constants in VASP, 6 runs (102 atoms): 1,744 to 3,005 s each on 16 vCPUs (AMD EPYC, Intel Xeon).", "HSE06 levels in VASP, 4 runs (102 atoms): 361 to 640 s each on 16 vCPUs (AMD EPYC).", "r²SCAN optical spectrum in VASP, 4 runs (102 atoms): 804 to 2,022 s each on 16 vCPUs (AMD EPYC, Intel Xeon)."]}